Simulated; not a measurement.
{"formula": "AlSe", "space_group": "C2/m", "property": "lattice thermal conductivity", "of": {"temperature_K": 600}, "method": {"name": "the phonons' Boltzmann equation with three-phonon, four-phonon and isotope scattering, and wave-like tunnelling between branches, on forces from r²SCAN+rVV10", "program": "The DFT code, phono3py 4.13 and FourPhonon 1.3, with our own scripts for the force constants", "known_error": "In our test of r²SCAN+rVV10 near 300 K on 14 crystals of layers or chains, and none of molecules, it was typically a factor of 1.4 from the measured value, and mostly too high."}, "notes": ["The conductivity is a mean over directions, for the perfect lattice as it is at 0 K, whether or not that survives to this temperature.", "The force constants were fitted to the forces in 118 randomly displaced supercells, with Born charges found by perturbation theory with r²SCAN.", "Across weak bonds the value is the least sure: in three layered crystals, other random supercells moved it by 11 to 24%, and the ratio of the best direction to the worst by up to 37%.", "The strongest bonds set the cubic forces' share, which says little of a loosely held atom.", "The carriers' medians are weighted by the heat that each mode carries, and that of the free path needn't be the product of the other two. These medians follow whichever modes still carry the heat, so more scattering can raise them.", "The carriers' speed along a direction is only its part that way, and the figures that name no direction are of the mean.", "Branches are counted from the lowest at each wavevector.", "The phonons' mesh has 714 wavevectors, and a listed mode's share of the heat is that of all its equivalent wavevectors together. The modes nearest Γ also stand for the longer waves that the mesh misses, so their shares, and those of the lowest frequencies, depend on the mesh.", "Tunnelling between branches is in the conductivity, and is left out of the shares of the heat and of the medians.", "An element's sites are numbered in the order in which the structure lists them.", "Wavevectors q are in the reciprocal axes of the conventional cell.", "The remaining notes are on the crystal's structure and ground state.", "The gap in r²SCAN+rVV10 is typically 20 to 30% too narrow, by our tests."], "caution": "Some of these results are doubtful; see the notes after them.", "structure": {"cell": {"a": 16.865, "b": 3.759, "c": 9.94, "beta": 106.15}, "sites": [["Al", "4i", 0.0703, 0, 0.0925], ["Al", "4i", 0.2467, 0, 0.6993], ["Al", "4i", 0.3567, 0, 0.5701], ["Se", "4i", 0.0515, 0, 0.3307], ["Se", "4i", 0.3485, 0, 0.3206], ["Se", "4i", 0.3411, 0, 0.9363]], "relaxed_in": "r²SCAN+rVV10", "starting_structure": "a calculated one from the Alexandria database"}, "values": {"conductivity_W_per_m_K": 3.4, "conductivity_by_axis_W_per_m_K": {"a": 1.1, "b": 7.0, "c": 1.4}, "principal_conductivities_W_per_m_K": [0.55, 2.5, 7.0], "isotopically_pure_conductivity_W_per_m_K": 3.4, "conductivity_in_100_nm_grains_W_per_m_K": 2.5, "conductivity_by_axis_within_one_100_nm_grain_W_per_m_K": {"a": 0.75, "b": 5.5, "c": 1.0}, "frequency_below_which_heat_is_carried_in_100_nm_grains_cm-1": {"50%": 65, "90%": 119}, "percent_of_heat_by_the_lowest_three_branches_in_100_nm_grains": 49, "lattice_thermal_diffusivity_mm2_per_s": 2.1, "isochoric_heat_capacity_MJ_per_m3_K": 1.6, "heat_carriers": {"median_free_path_nm": 19, "median_speed_km_per_s": 2.0, "median_lifetime_ps": 8.4, "percent_of_heat_capacity_that_carries_half_the_heat": 2.9}, "heat_carriers_along_the_best_direction": {"median_speed_km_per_s": 1.8, "median_lifetime_ps": 7.8, "percent_of_heat_capacity_that_carries_half_the_heat": 2.7}, "heat_carriers_along_the_worst_direction": {"median_speed_km_per_s": 0.96, "median_lifetime_ps": 17, "percent_of_heat_capacity_that_carries_half_the_heat": 0.27}, "frequency_below_which_heat_is_carried_cm-1": {"50%": 55, "90%": 113}, "percent_of_heat_by_frequency_cm-1": {"0 to 20": 11, "20 to 40": 26, "40 to 60": 16, "60 to 80": 18, "80 to 100": 13, "100 to 120": 8, "120 to 140": 4, "over 140": 4}, "percent_of_heat_by_branch": {"1": 17, "2": 20, "3": 20, "4": 6, "5": 6, "6": 6, "7 to 36": 24}, "modes_that_carry_the_most_heat": [{"branch": 2, "at": "q = (0, 0, 1/7)", "equivalent_wavevectors": 2, "frequency_cm-1": 10, "speed_km_per_s": 2.3, "lifetime_ps": 250, "percent_of_heat": 2.9}, {"branch": 3, "at": "q = (0, 1/17, 1/7)", "equivalent_wavevectors": 4, "frequency_cm-1": 30, "speed_km_per_s": 4.4, "lifetime_ps": 37, "percent_of_heat": 2.9}, {"branch": 3, "at": "q = (0, 1/17, 0)", "equivalent_wavevectors": 2, "frequency_cm-1": 26, "speed_km_per_s": 4.8, "lifetime_ps": 45, "percent_of_heat": 2.4}, {"branch": 3, "at": "q = (1/3, 1/17, −1/7)", "equivalent_wavevectors": 4, "frequency_cm-1": 30, "speed_km_per_s": 4.3, "lifetime_ps": 21, "percent_of_heat": 1.7}, {"branch": 3, "at": "q = (1/3, 1/17, 0)", "equivalent_wavevectors": 4, "frequency_cm-1": 35, "speed_km_per_s": 4.1, "lifetime_ps": 16, "percent_of_heat": 1.2}, {"branch": 2, "at": "q = (0, 1/17, 0)", "equivalent_wavevectors": 2, "frequency_cm-1": 14, "speed_km_per_s": 2.8, "lifetime_ps": 69, "percent_of_heat": 1.2}, {"branch": 3, "at": "q = (0, 0, 1/7)", "equivalent_wavevectors": 2, "frequency_cm-1": 22, "speed_km_per_s": 4.3, "lifetime_ps": 26, "percent_of_heat": 1.0}, {"branch": 3, "at": "q = (1/3, 0, 0)", "equivalent_wavevectors": 2, "frequency_cm-1": 23, "speed_km_per_s": 3.5, "lifetime_ps": 21, "percent_of_heat": 0.8}], "heat_capacity_weighted_anharmonic_linewidth_percent_of_frequency": 2.0, "cubic_forces_at_classical_thermal_displacements_percent_of_harmonic": 24, "four_phonon_percent_of_heat_carrying_phonons_scattering": 14, "tunnelling_percent_of_conductivity": 4}, "ground_state": {"method": "r²SCAN+rVV10", "program": "dft", "energy_above_hull_meV_per_atom": 33, "magnetic_order": "none"}, "notes_on_the_results": {"notes": ["The direction of the lowest principal value lies 32° from a.", "The conductivity would be 20% higher without four-phonon scattering, and 12% lower in the relaxation-time approximation.", "Our own correction for the longest sound waves, which phono3py's mesh samples poorly, gives 8% of the conductivity.", "The grains' walls are taken to scatter every phonon. The conductivity in grains includes 0.12 W/(m K) of tunnelling, which was calculated again with the walls' scattering added to the modes' widths. The values by axis within one grain include tunnelling.", "Tunnelling isn't calculated again for the mean values without four-phonon scattering and with one isotope of each element, but is held at 0.12 W/(m K).", "By the fitted force constants, the lowest optical mode at Γ is 53 cm⁻¹, moving the atoms mostly along a, with 76% of its kinetic energy on Se (46% on Se1 and 18% on Se2) and 24% on Al (12% on Al3); and the lowest mode of the waves that double the cell, at q = (0, 0, 1/2), is 10 cm⁻¹, with 80% of its kinetic energy on Se (39% on Se3 and 23% on Se1) and 20% on Al (15% on Al1). Under 40 cm⁻¹ the fit can be off by tens of cm⁻¹, and can hide a weak instability. A mode can be low because its atoms are heavy, so these shares needn't show which atom is held most loosely.", "In its harmonic spectrum, by frozen waves, a mode at Γ or on the zone's boundary is too soft, beside the calculation's noise, to be sure of its frequency or that it's real.", "The remaining notes are on the crystal's structure and ground state.", "Another structure of this formula, one built by analogy with a form of GaSe, in space group R3m, lies 21 meV per atom below the crystal."]}, "run_times": {"this_property": ["Drawing of randomly displaced supercells: 3 s on 4 vCPUs (Intel Xeon).", "r²SCAN+rVV10 single point, 122 runs: from 6 s (60 atoms, 4 k-points) to 82 s (60 atoms, 18 k-points) on 16 vCPUs, summing to 39 min.", "r²SCAN DFPT permittivity and Born charges with their ground state (12 atoms, 60 k-points, further k-points of its own for the field's response): 55 s on 16 vCPUs (Intel Xeon).", "phono3py and FourPhonon, phonon Boltzmann transport with three-phonon scattering and randomly sampled four-phonon processes, after a fit of force constants to given forces (12 atoms, 714 three-phonon q-points): 7.1 min on 16 vCPUs (AMD EPYC).", "Together these used 12 vCPU-hours."]}}